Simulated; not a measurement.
{"title": "Further dissociation, on bare β-Si₃N₄(0001): first WF₆ dissociates at its bond to F; and in this step the fragment gives F to the face", "sort": "further dissociation", "process": "Steps of this sort occur in chemical vapour and atomic layer deposition. These molecules and this surface are one of many combinations that were calculated for comparison, and need not be a working process.", "equation": "WF₅* → WF₄* + F*", "notation": "A star marks what is bound to the surface.", "surface": "bare β-Si₃N₄(0001), carrying the product of WF₆ → WF₅* + F*. Its W atom is bonded to three N of the face's own", "molecules": ["WF₆, tungsten hexafluoride"], "series": [{"series": "on several surfaces: first WF₆ dissociates at its bond to F; and in this step the fragment gives F to the face", "what_changes": "the surface", "here": "bare β-Si₃N₄(0001)"}, {"series": "on bare β-Si₃N₄(0001): WF₆ loses one F after another, the first as it arrives from the gas", "what_changes": "the number of ligands already lost", "here": 1}], "method": {"slab": "The slab was cut from the bulk crystal, with five atomic planes. Its lowest layers are held at the bulk's places, and their cut bonds are capped with H. Its top was annealed with the learned potential PET-MAD-S 1.6, and r²SCAN+rVV10 then chose among several forms. The cell has r²SCAN+rVV10's own lattice constants. This is the cleaved face, whose threefold Si and twofold N atoms have states in the gap. The crystal's own narrow channels run straight through the slab, to its held back. For this record DFT relaxed all but the 60 held atoms of the slab's 130 (WSi₄₅N₆₀H₁₈F₆), in a periodic cell of 13.16 by 13.16 Å at 120° (1.50 nm²) that is 22.5 Å high.", "dft": "Plane-wave PAW DFT in our DFT code, with a cutoff of 570 eV (around which the plane waves fade out), the Γ point alone, Gaussian smearing of 0.01 eV and a dipole correction. Structures were converged on r²SCAN+rVV10's own forces, to 0.03 eV/Å unless a doubt says otherwise, by our optimiser, in which a learned potential only chooses the next point. Each energy is then a single point with a search for lower electronic states, magnetic ones included. The values in HSE06-D3(BJ), rev-vdW-DF2 and RPBE are such single points on r²SCAN+rVV10's structures, and not those methods' own minima or saddles. RPBE has no dispersion term, so can put a state that dispersion binds, as it does a large adsorbed molecule, far too high.", "search": "Paths were searched with the potential PET-MAD (PET-MAD-S 1.6, learned from r²SCAN without spin), with D3(BJ) added. From 27 choices of reacting atoms it relaxed 160 poses with the bonds half made, tried to climb from 32 of them to saddles, and drove the bonds from 20 other starts, and found 19 paths, repeats included. The choices were of these sorts: towards a Si atom bonded to three N, with the W brought to an N atom bonded to three Si; towards a Si atom bonded to three N; towards a Si atom bonded to one F and three N, with the W brought to an N atom bonded to three Si; towards a Si atom bonded to one F and three N. A second learned potential made 172 further searches for saddles. The path that is given began as the second potential's proposal. 4 of the lowest paths were then tried in DFT. The record gives one that runs downhill from the gas if there is one, and otherwise the lowest, preferring those without side reactions. Each saddle has a negative curvature in DFT, and was followed down on both sides. A lower path, or another reaction altogether, may exist.", "warnings": "The optimiser's points go through the program's interface for dynamics, which can warn of a trajectory's energy whenever the search jumps to an unrelated structure. A real change of electronic state at a given structure shows against its single point, and is then listed as a doubt."}, "known_errors": ["This sort of step hasn't been checked against measurements. Where 17 of our saddles' energies from the gas were set against experiments, mostly for small molecules on silicon and metals, r²SCAN+rVV10 was off by 0.38 eV on average (70% of their mean size), and too low in 16. On the same structures the error was 0.30 eV (55%) in rev-vdW-DF2, 0.28 eV (51%) in RPBE.", "In 97 random steps of this kind, searched with one potential, a second search with twice the tries found a path more than 0.1 eV lower, or one with no barrier, in 16, where barriers averaged 0.9 eV. Three slower ones hadn't ended, and neither search can find a mechanism that wasn't among its routes.", "On our structures, mostly of non-metals, VASP's single points repeated 133 of r²SCAN+rVV10's barriers to 0.008 eV on average (1% of their mean size), and 159 reaction energies to 0.012 eV (1%). A finer k-mesh moved such values by under 0.01 eV on average (under 1%), and by 0.17 eV at most.", "Energies are electronic ones, extrapolated to no smearing, with no zero-point, thermal or entropy terms and no spin–orbit coupling. They hold for this slab and coverage, and the slab's size wasn't varied for this case."], "doubts": ["Some of these results are doubtful; see the notes after them."], "reacting_bonds": {"site_and_mechanism": "towards a Si atom bonded to three N, with the W brought to an N atom bonded to three Si (as the search began, since a pair that it drew together doesn't meet on the path)", "bonds_to_form": ["F126–Si90"], "bonds_to_break": ["W124–F126"], "pairs_that_the_search_drew_together": ["W124–N94"]}, "outcome": "One saddle was found on the path.", "values": [{"quantity": "barrier", "definition": "The energy of the saddle less that of the surface before the step.", "eV": null, "withheld_because": ["On the prepared surface three F atoms had already passed from W to Si, and not one, so this isn't the equation's step."]}, {"quantity": "reverse barrier", "definition": "The energy of the saddle less that of the path's end.", "eV": null, "withheld_because": ["On the prepared surface three F atoms had already passed from W to Si, and not one, so this isn't the equation's step."]}, {"quantity": "reaction energy", "definition": "The energy of the path's end less that of the surface before the step. It's negative where the step releases energy. The product is the minimum in which this path ends, and may not be the lowest.", "eV": null, "withheld_because": ["On the prepared surface three F atoms had already passed from W to Si, and not one, so this isn't the equation's step."]}, {"quantity": "reaction energy to the lowest product found", "definition": "The same equation's energy, to the lowest product of a separate search over sites and conformers, which a learned potential proposed and DFT relaxed. No path to that product was calculated. Its route or site, before it relaxed: towards a Si atom bonded to three N. In it Si87 is bonded to F126, N98, N81 and N96; W124 is bonded to F130, F129, N103, N101, N99 and F125; F126 is bonded to Si87.", "eV": null, "withheld_because": ["On the prepared surface three F atoms had already passed from W to Si, and not one, so this isn't the equation's step."]}], "notes": ["No rate is given, since the barrier or the vibrations that were calculated don't support one."], "states": {"about": "All of these are r²SCAN+rVV10's, unless a key names another method. An atom's number is its place in the cell, and a bonded neighbour is any atom within about 1.3 times the sum of the covalent radii, which at a saddle can be a mere contact. Energies count from the surface before the step, with any arriving gas far away. An imaginary wavenumber is from DFT's curvature along a direction that the optimiser's model gave, so its size is a lower limit. A slab's gap and edges are those of the whole thin slab at its k-points, surface states and underside included, so they aren't the material's own. The dipole is the whole cell's, and is positive where its positive end is on top.", "in_order": [{"state": "the surface before the step", "is": "a minimum", "energy_eV": 0.0, "lengths_Å": {"F126–Si90": 4.92, "W124–F126": 1.86, "W124–N94": 4.52}, "bonded_neighbours_Å": {"Si90": "N102 1.60, N84 1.69, N96 1.71", "N94": "Si91 1.71, Si88 1.75, Si85 1.75", "W124": "F130 1.86, F126 1.86, F129 1.86, N101 2.11, N103 2.12, N99 2.12", "F126": "W124 1.86"}, "bader_charges_e": {"Si90": 3.06, "N94": -2.38, "W124": 3.08, "F126": -0.58}, "gap_eV": {"r²SCAN+rVV10": 1.9, "HSE06-D3(BJ)": 2.75}, "band_edges_from_the_vacuum_eV": {"r²SCAN+rVV10": {"highest_filled": -6.96, "lowest_empty": -5.05}, "HSE06-D3(BJ)": {"highest_filled": -7.57, "lowest_empty": -4.82}}, "dipole_e_Å": -1.69}, {"state": "the path's start", "is": "a minimum", "energy_eV": 0.0, "lengths_Å": {"F126–Si90": 4.92, "W124–F126": 1.87, "W124–N94": 4.52}}, {"state": "the saddle", "is": "a saddle", "energy_eV": 0.78, "lengths_Å": {"F126–Si90": 4.14, "W124–F126": 2.11, "W124–N94": 4.54}, "angles_deg": {"W124–F126–Si90": 121}, "imaginary_wavenumber_per_cm": 168, "bonded_neighbours_Å": {"Si90": "N102 1.60, N84 1.70, N96 1.72", "N94": "Si91 1.71, Si88 1.75, Si85 1.75", "W124": "F129 1.86, F130 1.88, F126 2.11, N103 1.97, N101 2.01, N99 2.06, Si93 2.78", "F126": "Si93 2.00, W124 2.11"}, "bader_charges_e": {"Si90": 3.06, "N94": -2.38, "W124": 2.95, "F126": -0.73}, "gap_eV": {"r²SCAN+rVV10": 1.62, "HSE06-D3(BJ)": 2.48}, "dipole_e_Å": -1.7, "other_bonds_since_the_reactants": "Si93–F126 formed"}, {"state": "the path's end", "is": "a minimum", "energy_eV": -1.96, "lengths_Å": {"F126–Si90": 1.58, "W124–F126": 5.17, "W124–N94": 4.51}, "bonded_neighbours_Å": {"Si90": "F126 1.58, N102 1.63, N84 1.77, N96 1.78", "N94": "Si91 1.72, Si85 1.74, Si88 1.75", "W124": "F130 1.87, F129 1.88, F125 2.46, N103 1.93, N101 1.97, N99 1.99", "F126": "Si90 1.58"}, "bader_charges_e": {"Si90": 3.25, "N94": -2.38, "W124": 2.9, "F126": -0.87}, "gap_eV": {"r²SCAN+rVV10": 1.06, "HSE06-D3(BJ)": 1.89}, "dipole_e_Å": -1.65}]}, "structures": {"about": "Positions in Å of the reacting groups and the atoms that hold them, with the vacuum along +z. The slab is periodic in its plane, so two bonded atoms may be printed a cell apart. The minima and saddles are r²SCAN+rVV10's.", "the path's start": "N84 -2.30 8.63 11.54; Si85 -4.99 13.61 12.96; Si88 -2.72 15.24 12.79; Si90 -2.68 7.54 12.77; Si91 1.39 5.31 12.77; Si93 -5.46 8.91 12.96; N94 -4.41 15.24 13.20; N96 -4.33 7.59 13.20; N99 -6.64 13.12 12.92; N101 -8.04 10.48 12.92; N102 -1.87 6.19 13.04; N103 -5.05 10.59 12.92; W124 -6.58 11.39 14.14; F125 -8.91 12.58 14.20; F126 -5.36 10.74 15.39; F129 -6.62 12.78 15.39; F130 -7.76 10.66 15.39", "the saddle": "N84 -2.33 8.64 11.55; Si85 -4.94 13.60 12.97; Si88 -2.69 15.26 12.78; Si90 -2.75 7.54 12.78; Si91 1.40 5.30 12.77; Si93 -5.56 8.90 13.15; N94 -4.39 15.24 13.20; N96 -4.39 7.58 13.27; N99 -6.62 13.13 12.96; N101 -8.05 10.50 12.89; N102 -1.91 6.21 13.04; N103 -5.16 10.62 12.84; W124 -6.59 11.34 13.99; F125 -8.90 12.58 14.23; F126 -5.45 9.83 14.92; F129 -6.15 12.43 15.43; F130 -7.68 10.64 15.35", "the path's end": "N84 -2.27 8.63 11.57; Si85 -4.93 13.62 12.97; Si88 -2.71 15.28 12.78; Si90 -2.55 7.70 13.05; Si91 1.35 5.32 12.78; Si93 -5.49 8.80 12.99; N94 -4.42 15.26 13.21; N96 -4.33 7.56 13.15; N99 -6.62 13.12 12.90; N101 -8.08 10.51 12.88; N102 -1.85 6.23 13.03; N103 -5.12 10.56 13.04; W124 -6.63 11.40 13.90; F125 -8.80 12.50 14.27; F126 -2.27 8.65 14.28; F129 -6.17 12.50 15.34; F130 -7.35 10.54 15.40"}, "notes_on_the_results": {"doubts": ["The prepared surface is metastable. In r²SCAN+rVV10 the step before also gave a product 0.58 eV lower, in which a further proton or ligand had moved."]}, "run_times": ["search for the lowest product with the learned potential PET-MAD and D3(BJ), 2 runs (130 atoms): 684 to 758 s each on 16 vCPUs (AMD EPYC).", "first guesses at the step's saddles with the learned potential PET-MAD and D3(BJ), 2 runs (130 atoms): 467 to 634 s each on 16 vCPUs (AMD EPYC, Intel Xeon).", "relaxations with a learned potential, and not DFT, 2 runs (130 atoms): 28 to 43 s each on one shared H100.", "checks of the proposed structures with the learned potential PET-MAD and D3(BJ), 3 runs (130 atoms): 25 to 86 s each on 8 vCPUs (Intel Xeon).", "r²SCAN+rVV10 relaxation in our DFT code, with the learned potential PET-MAD choosing the steps, 9 runs (123 to 130 atoms): 49 to 188 s each on 16 vCPUs (AMD EPYC, Intel Xeon).", "r²SCAN+rVV10 single point in our DFT code, with a search for lower electronic states, 12 runs (123 to 130 atoms): 72 to 605 s each on 16 vCPUs (AMD EPYC, AMD EPYC 9755, Intel Xeon, Intel Xeon 6975P-C).", "r²SCAN+rVV10 relaxation of a molecule in our DFT code, with the learned potential PET-MAD choosing the steps (7 atoms): 19 s on 8 vCPUs (AMD EPYC).", "r²SCAN+rVV10 single point of a molecule in our DFT code, with a search for lower electronic states (7 atoms): 31 s on 8 vCPUs (AMD EPYC).", "search for the step's paths with the learned potential PET-MAD and D3(BJ) (130 atoms): 3,623 s on 16 vCPUs (AMD EPYC).", "searches for saddles and their ends with a learned potential, and not DFT, 3 runs (130 atoms): 73 to 185 s each on one shared H100.", "turning groups about their bonds, with no energies: 2 s on 4 vCPUs (Intel Xeon).", "r²SCAN+rVV10 search for saddles and their ends in our DFT code, with the learned potential PET-MAD choosing the steps (130 atoms): 1,326 s on 16 vCPUs (Intel Xeon).", "rev-vdW-DF2 single point in our DFT code, with a search for lower electronic states, 2 runs (130 atoms): 44 to 64 s each on 16 vCPUs (AMD EPYC, AMD EPYC 9755).", "RPBE single point in our DFT code, with a search for lower electronic states, 2 runs (130 atoms): 26 to 92 s each on 16 vCPUs (AMD EPYC, Intel Xeon).", "HSE06-D3(BJ) single point in our DFT code, with a search for lower electronic states, 2 runs (130 atoms): 13 to 15 s each on one H100.", "ωB97M-V single point in our DFT code, with a search for lower electronic states (130 atoms): 26 s on one H100.", "rev-vdW-DF2 single points on 2 structures in our DFT code, with a search for lower electronic states (130 atoms): 83 s on 16 vCPUs (AMD EPYC).", "RPBE single points on 2 structures in our DFT code, with a search for lower electronic states (130 atoms): 54 s on 16 vCPUs (AMD EPYC).", "HSE06-D3(BJ) single points on 2 structures in our DFT code, with a search for lower electronic states (130 atoms): 26 s on one H100.", "r²SCAN+rVV10 force constants by finite differences in our DFT code, 3 runs (130 atoms): 572 to 1,231 s each on 16 vCPUs (AMD EPYC, AMD EPYC 9755, Intel Xeon)."]}